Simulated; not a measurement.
{"formula": "Cu2Au2Ga", "space_group": "Cmc2_1", "property": "optical response and colour of a metal", "method": {"name": "r²SCAN", "program": "dft", "known_error": "In our tests on 21 metals, its reflectance near 633 nm missed the measured one by 4 percentage points in the median, but by 19 to 28 in copper, TiN and AuAl₂, and in an earlier test by 38 in VN."}, "notes": ["The spectrum is that of independent particles, without local fields or spin–orbit coupling. The free electrons' damping isn't calculated, but taken as 0.1 eV. The transitions between bands are smeared by 0.1 eV, and their lifetimes, which would smooth peaks and dips, are left out.", "A reflectance is a flat surface's at normal incidence, and the colour is that of its mirror reflection in daylight. They and ε are means over polarisations. The film is free-standing and has that mean ε, and the sunlight is AM1.5G. The sphere is far smaller than the wavelength, and a value for a range is a mean over photon energy.", "r²SCAN puts the filled d bands of Cu and Au too high, so any transitions from them begin too low, in a true metal by some tenths of an eV.", "The lowest plasmon is taken as the first energy at which ε₁ rises through zero with an ε₂ under 2, or under 5 if that zero is sharp."], "caution": "The crystal's structure or ground state is in some doubt; see the notes after the results.", "structure": {"cell": {"a": 3.881, "b": 14.207, "c": 5.396}, "sites": [["Cu", "4a", 0, 0.1101, 0], ["Cu", "4a", 0, 0.324, 0.2584], ["Au", "4a", 0, 0.2938, 0.7514], ["Au", "4a", 0, 0.493, 0.7579], ["Ga", "4a", 0, 0.109, 0.509]], "relaxed_in": "r²SCAN", "starting_structure": "a calculated one from the Alexandria database"}, "values": {"unscreened_plasma_energy_of_free_electrons_eV": 6.05, "least_unscreened_plasma_energy_over_polarisations_eV": 4.83, "polarisation_of_plasmon_and_onset": "along a", "lowest_plasmon_eV": null, "interband_onset_eV": null, "reflectance_percent": {"450 nm": 60, "550 nm": 64, "633 nm": 67, "650 nm": 68}, "permittivity_at_633_nm": {"ε1": -11, "ε2": 18}, "interband_ε2": {"0.5 eV": 113, "0.75 eV": 68, "1 eV": 41, "1.25 eV": 29, "1.5 eV": 24, "2 eV": 17, "3 eV": 11, "5 eV": 5.9}, "plasmonic_quality_−ε1/ε2_at_633_nm": 0.63, "colour_CIELAB": {"L*": 84, "a*": 0, "b*": 4, "C*": 4}, "sunlight_absorbed_by_an_opaque_piece_percent": 28, "daylight_through_a_10_nm_film_percent": 24, "width_of_hyperbolic_range_eV": 0.0, "absorption_of_a_small_sphere_in_water_um2_per_um3": {"400 to 700 nm": 18, "700 to 1350 nm": 3.3}, "mean_interband_ε2_from_800_to_2500_nm": 51}, "ground_state": {"method": "r²SCAN", "program": "dft", "energy_above_hull_meV_per_atom": 65, "magnetic_order": "none"}, "notes_on_the_results": {"notes": ["The free electrons' plasma energy is 6.05 eV (6.6 along a, 4.8 along b and 6.6 along c). The plasmon is given for light polarised along a, where the crystal conducts best. That polarisation's ε₁ first rises through zero at 11.19 eV, but with an ε₂ of 2.1 that is too damped to count as a plasmon. With such a loss a zero counts only if its width is under a fifth of its energy, and this one's width is 7.90 eV. That polarisation has no plasmon up to 22 eV.", "Up to 8 eV, the mean ε₂ of the transitions between bands has a local peak of 113 at 0.5 eV. For light polarised along a, the ε₂ of the transitions between bands is already over 1 at 0.3 eV, the lowest energy that is looked at, so no onset is given.", "At 633 nm, by axis, ε is −13 + 13i along a, −13 + 26i along b and −7.6 + 14i along c. Depending on the polarisation, it reflects 71% along a, 68% along b and 61% along c, a contrast of 10 points.", "The absorption of a small sphere of it in water has no strong, clear peak between 0.5 and 5 eV, but rises to 83 μm² per μm³ by 5 eV. The sphere's plasmon needs ε₁ near −3.5 and a small ε₂.", "The remaining notes are on the crystal's structure and ground state.", "Another structure of this formula, one from Alexandria in space group C2/c, lies 43 meV per atom below the crystal."]}, "run_times": {"this_property": ["r²SCAN single point with independent-particle optics (10 atoms, 360 k-points, 180-point k-mesh for the optics, 138 bands, k·p interpolation between the k-points): 3.0 min on 4 vCPUs (Intel Xeon)."]}}